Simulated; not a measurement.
{"formula": "Y3Mg2Ni2", "space_group": "Cmmm", "property": "relaxed structure and formation energy", "method": {"name": "r²SCAN", "program": "dft", "known_error": "On alloys and other crystals with few anions or none in our tests, it missed measured formation enthalpies by 0.05 eV per atom and volumes by 1.5% on average. Its competing phases and elements may have used any of our builds. Put on one zero, their energies agreed within 0.13 meV per atom in nine of ten, but about one magnetic run in fifty ended in another state."}, "notes": ["A learned potential took the relaxation's first steps, and DFT finished it. No distortion of lower symmetry was looked for, except any that an order of spins or orbitals brings, so the crystal may be unstable against one.", "The hull is built from a list of measured and predicted phases of these elements, in the same method. Most of those were relaxed by a learned potential and then loosely by DFT, which in a few left the potential's cell as it was.", "In our tests the cohesive energies of 22 transition metals missed by 0.4 eV per atom on average, and a compound carries its elements' errors in proportion.", "The states at the Fermi level are averaged over about 0.1 eV.", "A label such as Y1 counts that element's sites, in the structure's order.", "The formation energy is relative to hcp Y (ferromagnetic in r²SCAN, unlike the real metal; the moments lower that metal by about 40 meV per Y atom), hcp Mg and ferromagnetic fcc Ni.", "Our list of phases has no other structure of this formula, so none was compared."], "caution": "Some of these results are doubtful; see the notes after them.", "values": {"formation_energy_eV_per_atom": -0.269, "energy_above_hull_meV_per_atom": 1, "cohesive_energy_eV_per_atom": 3.85, "band_gap_eV": 0.0, "states_at_fermi_level_per_eV_per_atom": 0.61, "unenhanced_sommerfeld_coefficient_mJ_per_K2_per_mol_of_atoms": 1.43, "density_g_per_cm3": 4.49, "volume_Å3_per_atom": 22.89, "magnetic_order": "antiferromagnetic", "kind_of_order_is_decided_in_this_method": false, "net_moment_μB_per_formula_unit": 0.0, "dimensions_of_bonding": 3, "is_polar": false, "nearest_neighbours_Å": {"Ni–Ni": 2.36, "Y–Ni": 2.83, "Mg–Ni": 2.9, "Y–Mg": 3.34}, "neighbours": {"Y1": "8 Mg at 3.34 Å and 4 Y (2 at 3.73 and 2 at 3.86 Å)", "Y2": "6 Ni (4 at 2.83 and 2 at 2.94 Å) and 4 Mg at 3.34 Å", "Mg": "1 Ni at 2.90 Å and 8 Y at 3.34 Å", "Ni": "2 Ni at 2.36 Å (109° apart), 6 Y (4 at 2.83 and 2 at 2.94 Å) and 1 Mg at 2.90 Å"}, "shortest_distances_of_other_pairs_Å": {"Y–Y": 3.72, "Mg–Mg": 3.73}, "lowest_mixture_of_other_formulas": [{"formula": "Y4Mg3Ni2", "space_group": "P2/m", "share_of_atoms": 0.643, "formation_energy_eV_per_atom": -0.241, "structure_is_from": "OQMD"}, {"formula": "YMgNi", "space_group": "Cmcm", "share_of_atoms": 0.214, "formation_energy_eV_per_atom": -0.289, "structure_is_by_analogy": true}, {"formula": "YNi", "space_group": "Pnma", "share_of_atoms": 0.143, "formation_energy_eV_per_atom": -0.374, "structure_is_from": "the Materials Project"}], "energy_above_that_mixture_meV_per_atom": 1}, "structure": {"cell": {"a": 3.856, "b": 22.291, "c": 3.727}, "sites": [["Y", "2a", 0, 0, 0], ["Y", "4i", 0, 0.1785, 0], ["Mg", "4j", 0, 0.4109, 0.5], ["Ni", "4j", 0, 0.2807, 0.5]], "relaxed_in": "r²SCAN", "before_relaxation": {"source": "a guess, made by putting other elements into another crystal's structure, and relaxing or resizing it with learned potentials", "space_group": "Cmmm", "cell": {"a": 3.879, "b": 21.979, "c": 3.75}, "sites": [["Y", "2a", 0, 0, 0], ["Y", "4i", 0, 0.1781, 0], ["Mg", "4j", 0, 0.4116, 0.5], ["Ni", "4j", 0, 0.2804, 0.5]]}}, "notes_on_the_results": {"notes": ["The relaxed crystal is itself among the listed phases, one built by analogy with a form of Tb₃Mg₂Ni₂.", "The magnetic order is undecided, since the lowest states are too close to rank with confidence. DFT often gives a metal weak moments that the real one lacks, so this one's may not be real."]}, "run_times": {"relaxation_and_ground_state": ["The learned potential PET-OMat, first guess at the structure, which DFT may not use (7 atoms): 7 s on 4 vCPUs (Intel Xeon).", "r²SCAN single point, 7 runs (7 atoms): from 9 s (288 k-points, light settings) to 25 s (288 k-points, spin-polarised, light settings) on 4 vCPUs (AMD EPYC), summing to 1.9 min.", "r²SCAN single point, 7 runs (spin-polarised): from 18 s (14 atoms, 144 k-points, light settings) to 42 s (14 atoms, 162 k-points, light settings) on 16 vCPUs (AMD EPYC), summing to 3.5 min.", "r²SCAN relaxation (7 atoms, 240 k-points, spin-polarised, 6 steps): 16 s on 16 vCPUs (AMD EPYC).", "r²SCAN single point with band energies (14 atoms, 320 k-points, bands at 154 k-points, spin-polarised): 39 s on 16 vCPUs (AMD EPYC).", "Together these used 79 vCPU-minutes."]}}